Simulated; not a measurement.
{"formula": "Na2HgO2", "space_group": "I4/mmm", "property": "point defect", "of": {"defect": "V on Hg's site"}, "method": {"name": "r²SCAN supercell at one k-point, searched from several starting structures in PBEsol, corrected for its size, and set against HSE06's band edges", "program": "VASP 6.6.1, with our DFT code for the band edges and the permittivity, and pydefect 0.10.1 for the correction", "known_error": "Twenty-nine levels of Ti to Cu, nearly all in tetrahedral semiconductors, were 0.2 eV from measured ones on average, but both in gaps of over 3.5 eV were 0.8 too high; formation energies were 0.5 eV off for Schottky and Frenkel pairs, nearly all in halides, and a like calculation of neutral oxygen vacancies was 0.8 eV off."}, "notes": ["Charges from +3 to −1 were calculated, in a supercell of 60 atoms whose images lie 9.8 Å apart. There, at one mean-value k-point, away from Γ, VASP relaxed 26 defect structures with PBEsol, and then, with r²SCAN, the best at each charge that the defect held. A relaxation stops, often at its first step in the second functional, once it is predicted to gain under 4 meV more in the first or 8 meV in the second, and that gain is counted. One that runs out of steps may have up to 50 meV left. The size correction (after Kumagai and Oba) uses a static permittivity of 5.8 to 7.3 by axis.", "The band edges are HSE06's, by our DFT code, 3.0 eV apart. Aligned by the mean electrostatic potential, HSE06's valence-band top lies 0.75 eV below r²SCAN's, and its conduction-band bottom 0.11 eV above r²SCAN's, whose gap is 2.09 eV with the supercell's settings. These values leave out spin–orbit coupling, which narrows the ground state's gap by 0.09 eV. Unless it is said below, a deep level stays put while those edges move, so its depth changes by that edge's shift.", "Only the nearest neighbours are listed, so longer bonds may be left out.", "The remaining notes are on the crystal's structure and ground state.", "The gap in r²SCAN is typically 20 to 30% too narrow, by our tests."], "caution": "Some of these results are doubtful; see the notes after them.", "values": {"stable_charges": null, "transition_levels": null, "formation_energy_with_fermi_level_at_valence_band_top_eV": null, "formation_energy_with_fermi_level_in_mid_gap_eV": null}, "structure": {"cell": {"a": 3.388, "c": 13.296}, "sites": [["Na", "4e", 0, 0, 0.3229], ["Hg", "2a", 0, 0, 0], ["O", "4e", 0, 0, 0.1487]], "relaxed_in": "r²SCAN", "starting_structure": "a measured one from the Crystallography Open Database"}, "ground_state": {"method": "r²SCAN", "program": "our DFT code", "energy_above_hull_meV_per_atom": 0, "magnetic_order": "none"}, "notes_on_the_results": {"notes": ["The defect's levels aren't settled, since at a charge of +2 a run didn't finish or didn't settle.", "The study goes on without counting those runs of the defect, so none of the numbers below is settled. As the Fermi level rises through the gap, the defect's charge goes from +2 to +1, then 0. (+2/+1) lies 0.17 eV above the valence-band top and 2.79 eV below the conduction-band bottom. (+1/0) lies 1.51 eV above the valence-band top and 1.45 eV below the conduction-band bottom.", "At a charge of +2, with one unpaired electron and 86% of the atoms' spin on one V, it has 2 O at 1.66 Å, where Hg had 2 O at 1.98 Å, and lies 0.7 Å off the site. At a charge of +1, with two unpaired electrons and 82% of the atoms' spin on one V, it has 2 O at 1.71 Å, where Hg had 2 O at 1.98 Å, and lies 0.6 Å off the site. At a charge of 0, with three unpaired electrons and 77% of the atoms' spin on one V, it has 2 O at 1.77 Å, where Hg had 2 O at 1.98 Å, and lies 0.3 Å off the site.", "Formation energy, not settled: 5.50 eV with the Fermi level in mid-gap (3.86 eV at the valence-band top and 5.53 eV at the conduction-band bottom), under the conditions of growth that favour the defect most, with chemical potentials, counted from the elements at 0 K, of −7.80 eV for V and 0.00 eV for Hg, in equilibrium with elemental Hg and solid Na₅VO₅ from the Materials Project.", "At a charge of 0 the defect can capture a hole from the valence-band top, which frees 1.51 eV. Its luminescence isn't settled, since its levels aren't, so these numbers are only for information. The atoms then move, by 3.2 amu^½ Å in mass-weighted distance, and give 0.71 eV to phonons, so the emission peaks at 0.80 eV. Of that relaxation, 0.26 eV is the correction for the cell's size, mostly for the ions' polarisation beyond it. The motion and its forces are only those within the cell. By the forces that set off that motion, the phonons' mean energy is 39 meV, and so the Huang–Rhys factor is 18. That makes the band 0.39 eV wide at half its height in the cold, and 0.49 eV at 300 K. The two states' parabolas cross 0.23 eV up, which is the classical barrier to capture without light. Any error in HSE06's gap passes into these energies.", "At a charge of +2 at least one starting structure didn't settle, or rearranged the whole cell, and is left out. Where V has a partly filled d or f shell, its levels are less sure, since r²SCAN misplaces such a shell. At a charge of +3 a state with two unpaired electrons lay lowest in PBEsol, but had some of its charge in a band. So the one that was kept, with no unpaired electrons, may be an excited state, and that charge more stable than it seems. That near the valence-band top, and at so high a charge, (+2/+1) may not lie in the gap at all, given the error of the correction for the cell's size.", "The remaining notes are on the crystal's structure and ground state.", "Learned potentials relaxed some other structures of this formula and put them higher, and DFT didn't calculate them, so one may still be lower."]}, "run_times": {"this_property": ["Our DFT code, r²SCAN single point (5 atoms, 147 k-points): 3 s on 4 vCPUs (AMD EPYC).", "Our DFT code, HSE06 single point with band energies, 2 runs (5 atoms, 147 k-points): 14 s (bands at 1 k-point) and 19 s (bands at 2 k-points) on 16 vCPUs (AMD EPYC).", "Our DFT code, r²SCAN single point with band energies (5 atoms, 243 k-points, bands at 4 k-points): 5 s on 4 vCPUs (AMD EPYC).", "Our DFT code, r²SCAN DFPT Γ-point phonons, permittivity and Born charges with their ground state (5 atoms, 243 k-points, further k-points of its own for the field's response): 24 s on 4 vCPUs (AMD EPYC).", "pydefect, finite-size charge corrections, 27 runs: 2 to 4 s each on 4 vCPUs (AMD EPYC), summing to 67 s.", "Its runs, timed or not, include those on the perfect crystal, and any on an element, but not those behind its hull of competing phases."]}}